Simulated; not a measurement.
{"material": "amorphous Hf₀.₇Al₀.₃O₁.₈₅ on 4H-SiC", "family": "amorphous insulators on GaN and silicon carbide", "design": {"channel": "4H-SiC", "host": "Hf", "guest": "Al", "share": 0.3, "nitrogen": 0}, "what": "one periodic stack of amorphous Hf₀.₇Al₀.₃O₁.₈₅ and 4H-SiC(0001), with two interfaces", "formula": "Al10Hf24C120H24O75Si120", "method": "Quenched from the melt with the learned potential PET-MAD, and partly relaxed in r²SCAN with the channel's inner planes held. The barriers use this stack's line-up, HSE06 edges for the channel, and dielectric-dependent PBE0 edges for the vibrating glass. The channel is two mirrored halves, whose backs are capped with hydrogen and face each other across a gap.", "check_against_measurements": {"summary": "Barriers for holes were compared with 18 photoemission values from three groups, mostly of simple oxides on GaN. A change of insulator within one group's values was 0.63 eV off, against 1.03 eV for predicting no change, but among the metal oxides alone it was hardly better than predicting no change. Barriers for electrons failed the same check (1.6 eV off, no better than no change), and oxynitrides, the interface's own dipole and the other properties are unchecked.", "properties": {"barrier for holes": {"bar": "missed, with an error in a change of 0.63 eV, where 0.5 was allowed and predicting no change gives 1.03", "least_change_taken_as_resolved": "0.65 eV"}}, "failed": {"barrier for electrons": "an error in a change of 1.63 eV, against a bar of 0.50 and 1.60 for predicting no change"}}, "known_limit": "Against 12 measured cases on GaN and SiC, ten of this method's conduction edges were within about 0.8 eV, as often high as low. MgO's was about 3 eV too low, and that of an oxide of Al and Ti 1.5 eV too high. So a change in the barrier for electrons between insulators was no better than predicting none.", "caveats": ["By our own rule, a cell is partly crystallised if its cations' strongest Bragg peak is over half a perfect crystal's. Glassy ones have 0.15 to 0.4 of it, and some lie between.", "The hybrid's gaps of these glasses can miss those of real films by about 2 eV either way. Silica's is 9.9 eV against a measured 8.9 (Afanas'ev and Stesmans, 2000), and MgO's barriers on GaN are 2.3 eV for holes and 0.1 for electrons, against a measured 1.2 and 2.8 (Supardan and colleagues, 2019)."], "against_photoemission": "This very pair wasn't compared. In the check's Al₂Hf₂O₇ on 4H-SiC, the insulator's conduction edge over the channel's valence edge is 0.24 eV below one group's measured value, and the barrier for holes is 1.01 eV above one group's measured value. This design may miss by another amount.", "quench_ps": 13.8, "partly_crystallised": false, "strongest_bragg_peak_of_the_cations": 0.354, "barriers_ev": {"electrons": 0.963, "holes": 2.278}, "r2scan_gap_at_one_k_point_ev": 3.043, "largest_force_left_ev_angstrom": 0.081, "structure_from_learned_potential": {"lattice_angstrom": [[9.228, 5.328, 0.0], [-9.228, 5.328, 0.0], [0.0, 0.0, 43.035]], "sites_fractional": [["Si", 0.9988, 0.5007, 0.6378], ["Si", 0.1656, 0.8341, 0.6357], ["Si", 0.9985, 0.0016, 0.6364], ["Si", 0.1576, 0.33, 0.6385], ["Si", 0.3326, 0.6726, 0.639], ["Si", 0.3285, 0.1724, 0.6383], ["Si", 0.5, 0.5026, 0.636], ["Si", 0.6606, 0.8327, 0.6367], ["Si", 0.4987, 0.0021, 0.6373], ["Si", 0.6566, 0.3303, 0.6379], ["Si", 0.8298, 0.6712, 0.6362], ["Si", 0.828, 0.1697, 0.6367], ["C", 0.1651, 0.6667, 0.6225], ["C", 0.3329, 0.0052, 0.6236], ["C", 0.1632, 0.1684, 0.6223], ["C", 0.3286, 0.5005, 0.6248], ["C", 0.497, 0.8359, 0.6221], ["C", 0.4955, 0.3344, 0.6221], ["C", 0.6639, 0.6688, 0.6213], ["C", 0.8301, 0.0014, 0.6235], ["C", 0.6625, 0.1681, 0.622], ["C", 0.8287, 0.5001, 0.6245], ["C", 0.998, 0.8349, 0.6215], ["C", 0.9963, 0.3336, 0.6222], ["Si", 0.1666, 0.6664, 0.5786], ["Si", 0.3337, 0.0014, 0.5789], ["Si", 0.1663, 0.1672, 0.5785], ["Si", 0.332, 0.4999, 0.5793], ["Si", 0.4992, 0.8337, 0.5784], ["Si", 0.4992, 0.3332, 0.5784], ["Si", 0.6662, 0.667, 0.5779], ["Si", 0.8328, 0.0004, 0.5787], ["Si", 0.6659, 0.1669, 0.5783], ["Si", 0.8324, 0.4997, 0.5791], ["Si", 0.9996, 0.8336, 0.578], ["Si", 0.9995, 0.3333, 0.5784], ["C", 0.1667, 0.5, 0.5638], ["C", 0.3333, 0.8333, 0.5638], ["C", 0.1667, 1.0, 0.5638], ["C", 0.3333, 0.3333, 0.5638], ["C", 0.5, 0.6667, 0.5638], ["C", 0.5, 0.1667, 0.5638], ["C", 0.6667, 0.5, 0.5638], ["C", 0.8333, 0.8333, 0.5638], ["C", 0.6667, 1.0, 0.5638], ["C", 0.8333, 0.3333, 0.5638], ["C", 0.0, 0.6667, 0.5638], ["C", 0.0, 0.1667, 0.5638], ["Si", 0.1667, 0.5, 0.5198], ["Si", 0.3333, 0.8333, 0.5198], ["Si", 0.1667, 1.0, 0.5198], ["Si", 0.3333, 0.3333, 0.5198], ["Si", 0.5, 0.6667, 0.5198], ["Si", 0.5, 0.1667, 0.5198], ["Si", 0.6667, 0.5, 0.5198], ["Si", 0.8333, 0.8333, 0.5198], ["Si", 0.6667, 1.0, 0.5198], ["Si", 0.8333, 0.3333, 0.5198], ["Si", 0.0, 0.6667, 0.5198], ["Si", 0.0, 0.1667, 0.5198], ["C", 0.1667, 0.6667, 0.5051], ["C", 0.3333, 0.0, 0.5051], ["C", 0.1667, 0.1667, 0.5051], ["C", 0.3333, 0.5, 0.5051], ["C", 0.5, 0.8333, 0.5051], ["C", 0.5, 0.3333, 0.5051], ["C", 0.6667, 0.6667, 0.5051], ["C", 0.8333, 0.0, 0.5051], ["C", 0.6667, 0.1667, 0.5051], ["C", 0.8333, 0.5, 0.5051], ["C", 0.0, 0.8333, 0.5051], ["C", 0.0, 0.3333, 0.5051], ["Si", 0.1667, 0.6667, 0.4613], ["Si", 0.3333, 0.0, 0.4613], ["Si", 0.1667, 0.1667, 0.4613], ["Si", 0.3333, 0.5, 0.4613], ["Si", 0.5, 0.8333, 0.4613], ["Si", 0.5, 0.3333, 0.4613], ["Si", 0.6667, 0.6667, 0.4613], ["Si", 0.8333, 0.0, 0.4613], ["Si", 0.6667, 0.1667, 0.4613], ["Si", 0.8333, 0.5, 0.4613], ["Si", 0.0, 0.8333, 0.4613], ["Si", 0.0, 0.3333, 0.4613], ["C", 1.0, 0.5, 0.4468], ["C", 0.1667, 0.8333, 0.4468], ["C", 0.0, 0.0, 0.4468], ["C", 0.1667, 0.3333, 0.4468], ["C", 0.3333, 0.6667, 0.4468], ["C", 0.3333, 0.1667, 0.4468], ["C", 0.5, 0.5, 0.4468], ["C", 0.6667, 0.8333, 0.4468], ["C", 0.5, 1.0, 0.4468], ["C", 0.6667, 0.3333, 0.4468], ["C", 0.8333, 0.6667, 0.4468], ["C", 0.8333, 0.1667, 0.4468], ["Si", 1.0, 0.5, 0.4028], ["Si", 0.1667, 0.8333, 0.4028], ["Si", 0.0, 0.0, 0.4028], ["Si", 0.1667, 0.3333, 0.4028], ["Si", 0.3333, 0.6667, 0.4028], ["Si", 0.3333, 0.1667, 0.4028], ["Si", 0.5, 0.5, 0.4028], ["Si", 0.6667, 0.8333, 0.4028], ["Si", 0.5, 1.0, 0.4028], ["Si", 0.6667, 0.3333, 0.4028], ["Si", 0.8333, 0.6667, 0.4028], ["Si", 0.8333, 0.1667, 0.4028], ["C", 0.1667, 0.6667, 0.3881], ["C", 0.3333, 0.0, 0.3881], ["C", 0.1667, 0.1667, 0.3881], ["C", 0.3333, 0.5, 0.3881], ["C", 0.5, 0.8333, 0.3881], ["C", 0.5, 0.3333, 0.3881], ["C", 0.6667, 0.6667, 0.3881], ["C", 0.8333, 0.0, 0.3881], ["C", 0.6667, 0.1667, 0.3881], ["C", 0.8333, 0.5, 0.3881], ["C", 0.0, 0.8333, 0.3881], ["C", 0.0, 0.3333, 0.3881], ["H", 0.1667, 0.6667, 0.3632], ["H", 0.3333, 0.0, 0.3632], ["H", 0.1667, 0.1667, 0.3632], ["H", 0.3333, 0.5, 0.3632], ["H", 0.5, 0.8333, 0.3632], ["H", 0.5, 0.3333, 0.3632], ["H", 0.6667, 0.6667, 0.3632], ["H", 0.8333, 0.0, 0.3632], ["H", 0.6667, 0.1667, 0.3632], ["H", 0.8333, 0.5, 0.3632], ["H", 0.0, 0.8333, 0.3632], ["H", 0.0, 0.3333, 0.3632], ["Si", 0.0036, 0.5021, 0.0003], ["Si", 0.1663, 0.832, 0.9995], ["Si", 1.0, 0.0013, 0.9996], ["Si", 0.1694, 0.3338, 0.9994], ["Si", 0.3312, 0.669, 0.9999], ["Si", 0.3381, 0.1635, 0.9963], ["Si", 0.5031, 0.5029, 0.0011], ["Si", 0.667, 0.8319, 0.9997], ["Si", 0.5022, 0.0016, 0.9992], ["Si", 0.6726, 0.3355, 0.0015], ["Si", 0.8324, 0.6671, 0.0004], ["Si", 0.8355, 0.1722, 0.0003], ["C", 0.1668, 0.6675, 0.0151], ["C", 0.3338, 0.9989, 0.0138], ["C", 0.1707, 0.1666, 0.0128], ["C", 0.3344, 0.5021, 0.0138], ["C", 0.5005, 0.8337, 0.0137], ["C", 0.5016, 0.3329, 0.0134], ["C", 0.6677, 0.6675, 0.0158], ["C", 0.8337, 0.0027, 0.0139], ["C", 0.6683, 0.1673, 0.015], ["C", 0.8376, 0.5031, 0.0152], ["C", 0.0004, 0.8349, 0.0138], ["C", 0.0037, 0.3355, 0.0148], ["Si", 0.1667, 0.6669, 0.0587], ["Si", 0.3333, 0.0001, 0.0579], ["Si", 0.1677, 0.1664, 0.0576], ["Si", 0.3332, 0.5003, 0.0583], ["Si", 0.4999, 0.8333, 0.0581], ["Si", 0.4997, 0.3327, 0.058], ["Si", 0.6668, 0.6668, 0.0589], ["Si", 0.8333, 0.0006, 0.0582], ["Si", 0.6668, 0.1665, 0.0587], ["Si", 0.8343, 0.5007, 0.0588], ["Si", 0.0001, 0.8339, 0.0582], ["Si", 0.0008, 0.3337, 0.0586], ["C", 0.1667, 0.5, 0.073], ["C", 0.3333, 0.8333, 0.073], ["C", 0.1667, 1.0, 0.073], ["C", 0.3333, 0.3333, 0.073], ["C", 0.5, 0.6667, 0.073], ["C", 0.5, 0.1667, 0.073], ["C", 0.6667, 0.5, 0.073], ["C", 0.8333, 0.8333, 0.073], ["C", 0.6667, 1.0, 0.073], ["C", 0.8333, 0.3333, 0.073], ["C", 0.0, 0.6667, 0.073], ["C", 0.0, 0.1667, 0.073], ["Si", 0.1667, 0.5, 0.117], ["Si", 0.3333, 0.8333, 0.117], ["Si", 0.1667, 1.0, 0.117], ["Si", 0.3333, 0.3333, 0.117], ["Si", 0.5, 0.6667, 0.117], ["Si", 0.5, 0.1667, 0.117], ["Si", 0.6667, 0.5, 0.117], ["Si", 0.8333, 0.8333, 0.117], ["Si", 0.6667, 1.0, 0.117], ["Si", 0.8333, 0.3333, 0.117], ["Si", 0.0, 0.6667, 0.117], ["Si", 0.0, 0.1667, 0.117], ["C", 0.1667, 0.6667, 0.1317], ["C", 0.3333, 0.0, 0.1317], ["C", 0.1667, 0.1667, 0.1317], ["C", 0.3333, 0.5, 0.1317], ["C", 0.5, 0.8333, 0.1317], ["C", 0.5, 0.3333, 0.1317], ["C", 0.6667, 0.6667, 0.1317], ["C", 0.8333, 0.0, 0.1317], ["C", 0.6667, 0.1667, 0.1317], ["C", 0.8333, 0.5, 0.1317], ["C", 0.0, 0.8333, 0.1317], ["C", 0.0, 0.3333, 0.1317], ["Si", 0.1667, 0.6667, 0.1755], ["Si", 0.3333, 0.0, 0.1755], ["Si", 0.1667, 0.1667, 0.1755], ["Si", 0.3333, 0.5, 0.1755], ["Si", 0.5, 0.8333, 0.1755], ["Si", 0.5, 0.3333, 0.1755], ["Si", 0.6667, 0.6667, 0.1755], ["Si", 0.8333, 0.0, 0.1755], ["Si", 0.6667, 0.1667, 0.1755], ["Si", 0.8333, 0.5, 0.1755], ["Si", 0.0, 0.8333, 0.1755], ["Si", 0.0, 0.3333, 0.1755], ["C", 1.0, 0.5, 0.19], ["C", 0.1667, 0.8333, 0.19], ["C", 0.0, 0.0, 0.19], ["C", 0.1667, 0.3333, 0.19], ["C", 0.3333, 0.6667, 0.19], ["C", 0.3333, 0.1667, 0.19], ["C", 0.5, 0.5, 0.19], ["C", 0.6667, 0.8333, 0.19], ["C", 0.5, 1.0, 0.19], ["C", 0.6667, 0.3333, 0.19], ["C", 0.8333, 0.6667, 0.19], ["C", 0.8333, 0.1667, 0.19], ["Si", 1.0, 0.5, 0.234], ["Si", 0.1667, 0.8333, 0.234], ["Si", 0.0, 0.0, 0.234], ["Si", 0.1667, 0.3333, 0.234], ["Si", 0.3333, 0.6667, 0.234], ["Si", 0.3333, 0.1667, 0.234], ["Si", 0.5, 0.5, 0.234], ["Si", 0.6667, 0.8333, 0.234], ["Si", 0.5, 1.0, 0.234], ["Si", 0.6667, 0.3333, 0.234], ["Si", 0.8333, 0.6667, 0.234], ["Si", 0.8333, 0.1667, 0.234], ["C", 0.1667, 0.6667, 0.2487], ["C", 0.3333, 0.0, 0.2487], ["C", 0.1667, 0.1667, 0.2487], ["C", 0.3333, 0.5, 0.2487], ["C", 0.5, 0.8333, 0.2487], ["C", 0.5, 0.3333, 0.2487], ["C", 0.6667, 0.6667, 0.2487], ["C", 0.8333, 0.0, 0.2487], ["C", 0.6667, 0.1667, 0.2487], ["C", 0.8333, 0.5, 0.2487], ["C", 0.0, 0.8333, 0.2487], ["C", 0.0, 0.3333, 0.2487], ["H", 0.1667, 0.6667, 0.2735], ["H", 0.3333, 0.0, 0.2735], ["H", 0.1667, 0.1667, 0.2735], ["H", 0.3333, 0.5, 0.2735], ["H", 0.5, 0.8333, 0.2735], ["H", 0.5, 0.3333, 0.2735], ["H", 0.6667, 0.6667, 0.2735], ["H", 0.8333, 0.0, 0.2735], ["H", 0.6667, 0.1667, 0.2735], ["H", 0.8333, 0.5, 0.2735], ["H", 0.0, 0.8333, 0.2735], ["H", 0.0, 0.3333, 0.2735], ["O", 0.7403, 0.6369, 0.7948], ["Hf", 0.0794, 0.9719, 0.8659], ["O", 0.8144, 0.1823, 0.675], ["Hf", 0.836, 0.6012, 0.7568], ["O", 0.846, 0.7884, 0.7344], ["Hf", 0.4657, 0.8407, 0.7105], ["O", 0.0566, 0.608, 0.8766], ["O", 0.5697, 0.6608, 0.8362], ["O", 0.8492, 0.2002, 0.9618], ["O", 0.9237, 0.2322, 0.8462], ["O", 0.5157, 0.0099, 0.6764], ["O", 0.1024, 0.4668, 0.7431], ["Hf", 0.4647, 0.772, 0.814], ["O", 0.9232, 0.2884, 0.9061], ["O", 0.3204, 0.1962, 0.6764], ["O", 0.3123, 0.8531, 0.9069], ["Hf", 0.0822, 0.4228, 0.8697], ["Hf", 0.2903, 0.4619, 0.7545], ["O", 0.8369, 0.4883, 0.9164], ["O", 0.4811, 0.5283, 0.7322], ["O", 0.3138, 0.6639, 0.9612], ["O", 0.0199, 0.6594, 0.7867], ["O", 0.9845, 0.0012, 0.9607], ["O", 0.875, 0.9536, 0.8552], ["O", 0.2271, 0.9197, 0.8415], ["O", 0.7284, 0.4036, 0.7823], ["O", 0.3247, 0.1389, 0.8746], ["O", 0.2702, 0.4051, 0.8582], ["Al", 0.1099, 0.1138, 0.7915], ["O", 0.93, 0.9724, 0.7862], ["O", 0.521, 0.5076, 0.674], ["O", 0.1995, 0.5202, 0.9104], ["O", 0.0123, 0.6725, 0.7274], ["O", 0.0688, 0.4781, 0.824], ["Al", 0.662, 0.1732, 0.6968], ["O", 0.8309, 0.6964, 0.6744], ["O", 0.7074, 0.6369, 0.9053], ["O", 0.508, 0.5097, 0.9627], ["O", 0.6722, 0.8205, 0.9623], ["O", 0.4825, 0.1954, 0.7362], ["Al", 0.9811, 0.2975, 0.8063], ["Hf", 0.7768, 0.8163, 0.8191], ["O", 0.0121, 0.0038, 0.6748], ["O", 0.3263, 0.7236, 0.8514], ["O", 0.5982, 0.9164, 0.8486], ["O", 0.005, 0.4885, 0.6753], ["Hf", 0.6556, 0.2028, 0.7661], ["O", 0.1237, 0.2848, 0.7863], ["Hf", 0.3594, 0.123, 0.825], ["Hf", 0.1781, 0.6915, 0.7542], ["Hf", 0.8649, 0.6195, 0.8798], ["O", 0.5101, 0.0116, 0.9617], ["O", 0.6966, 0.3457, 0.9636], ["Hf", 0.7704, 0.0642, 0.8738], ["O", 0.7916, 0.3086, 0.725], ["O", 0.4239, 0.413, 0.909], ["O", 0.353, 0.1537, 0.9586], ["Al", 0.4129, 0.487, 0.8303], ["O", 0.2919, 0.7768, 0.795], ["O", 0.5814, 0.0311, 0.8961], ["O", 0.3522, 0.6744, 0.7418], ["O", 0.0053, 0.5002, 0.9614], ["Al", 0.2966, 0.2837, 0.8842], ["O", 0.9904, 0.8321, 0.9036], ["O", 0.1587, 0.8119, 0.9617], ["O", 0.1655, 0.3273, 0.961], ["O", 0.4981, 0.7319, 0.9041], ["Hf", 0.4757, 0.3518, 0.7087], ["O", 0.1275, 0.3038, 0.6769], ["Hf", 0.0163, 0.8308, 0.7007], ["O", 0.3477, 0.6978, 0.6766], ["O", 0.6899, 0.5036, 0.7233], ["Hf", 0.4414, 0.0686, 0.9248], ["Al", 0.1289, 0.1569, 0.7021], ["O", 0.5682, 0.2656, 0.9104], ["Hf", 0.1567, 0.6798, 0.9289], ["O", 0.8198, 0.6659, 0.9626], ["Al", 0.3041, 0.0488, 0.7439], ["Hf", 0.9777, 0.3411, 0.7069], ["Hf", 0.0043, 0.1759, 0.9335], ["Al", 0.6662, 0.4631, 0.8143], ["O", 0.2561, 0.084, 0.7812], ["O", 0.3668, 0.5536, 0.7973], ["O", 0.6293, 0.8219, 0.7309], ["Hf", 0.6228, 0.4456, 0.9308], ["O", 0.1457, 0.0147, 0.7241], ["O", 0.4723, 0.3612, 0.8213], ["O", 0.2691, 0.2886, 0.7285], ["O", 0.3144, 0.8909, 0.7344], ["O", 0.6591, 0.8736, 0.7911], ["Al", 0.4546, 0.8436, 0.8818], ["Hf", 0.799, 0.9933, 0.7525], ["O", 0.8275, 0.1834, 0.7816], ["O", 0.6237, 0.3007, 0.6759], ["Hf", 0.1304, 0.7066, 0.829], ["O", 0.6453, 0.8178, 0.6744], ["O", 0.115, 0.1703, 0.8964], ["Hf", 0.8172, 0.8171, 0.9326], ["O", 0.1622, 0.832, 0.6732], ["O", 0.519, 0.1166, 0.8022], ["O", 0.7461, 0.4754, 0.8494], ["O", 0.9637, 0.1413, 0.7246], ["Al", 0.8513, 0.3555, 0.9395], ["O", 0.1569, 0.1222, 0.8307], ["Hf", 0.6608, 0.6782, 0.7065], ["O", 0.9555, 0.7686, 0.8421], ["O", 0.83, 0.9988, 0.9124], ["O", 0.6294, 0.0478, 0.7319], ["Hf", 0.3927, 0.5685, 0.9294]]}, "structure_after_r2scan": {"lattice_angstrom": [[9.228, 5.328, 0.0], [-9.228, 5.328, 0.0], [0.0, 0.0, 43.035]], "sites_fractional": [["Si", 1.0, 0.4989, 0.6377], ["Si", 0.1665, 0.8323, 0.6355], ["Si", 0.9999, 0.0001, 0.6364], ["Si", 0.159, 0.3286, 0.638], ["Si", 0.3333, 0.671, 0.6388], ["Si", 0.3294, 0.1708, 0.6379], ["Si", 0.5013, 0.501, 0.6362], ["Si", 0.6605, 0.8305, 0.6369], ["Si", 0.5001, 0.0009, 0.6373], ["Si", 0.6583, 0.3288, 0.6377], ["Si", 0.8315, 0.6703, 0.6361], ["Si", 0.8293, 0.1682, 0.6366], ["C", 0.1657, 0.6652, 0.6224], ["C", 0.3337, 0.0036, 0.6236], ["C", 0.164, 0.167, 0.622], ["C", 0.3302, 0.4994, 0.6249], ["C", 0.4978, 0.8347, 0.6221], ["C", 0.4969, 0.3332, 0.6221], ["C", 0.6649, 0.6675, 0.6214], ["C", 0.8308, 0.9997, 0.6238], ["C", 0.6638, 0.1669, 0.6219], ["C", 0.8299, 0.4991, 0.6246], ["C", 0.9993, 0.8338, 0.6214], ["C", 0.9972, 0.3323, 0.6221], ["Si", 0.1667, 0.6659, 0.5786], ["Si", 0.3339, 0.0011, 0.5789], ["Si", 0.1663, 0.1669, 0.5784], ["Si", 0.3322, 0.4997, 0.5793], ["Si", 0.4994, 0.8336, 0.5785], ["Si", 0.4994, 0.3329, 0.5784], ["Si", 0.6664, 0.6668, 0.578], ["Si", 0.8328, 1.0, 0.5788], ["Si", 0.666, 0.1666, 0.5783], ["Si", 0.8325, 0.4995, 0.5792], ["Si", 0.9998, 0.8334, 0.578], ["Si", 0.9997, 0.333, 0.5784], ["C", 0.1667, 0.5, 0.5638], ["C", 0.3333, 0.8333, 0.5638], ["C", 0.1667, 1.0, 0.5638], ["C", 0.3333, 0.3333, 0.5638], ["C", 0.5, 0.6667, 0.5638], ["C", 0.5, 0.1667, 0.5638], ["C", 0.6667, 0.5, 0.5638], ["C", 0.8333, 0.8333, 0.5638], ["C", 0.6667, 1.0, 0.5638], ["C", 0.8333, 0.3333, 0.5638], ["C", 0.0, 0.6667, 0.5638], ["C", 0.0, 0.1667, 0.5638], ["Si", 0.1667, 0.5, 0.5198], ["Si", 0.3333, 0.8333, 0.5198], ["Si", 0.1667, 1.0, 0.5198], ["Si", 0.3333, 0.3333, 0.5198], ["Si", 0.5, 0.6667, 0.5198], ["Si", 0.5, 0.1667, 0.5198], ["Si", 0.6667, 0.5, 0.5198], ["Si", 0.8333, 0.8333, 0.5198], ["Si", 0.6667, 1.0, 0.5198], ["Si", 0.8333, 0.3333, 0.5198], ["Si", 0.0, 0.6667, 0.5198], ["Si", 0.0, 0.1667, 0.5198], ["C", 0.1667, 0.6667, 0.5051], ["C", 0.3333, 0.0, 0.5051], ["C", 0.1667, 0.1667, 0.5051], ["C", 0.3333, 0.5, 0.5051], ["C", 0.5, 0.8333, 0.5051], ["C", 0.5, 0.3333, 0.5051], ["C", 0.6667, 0.6667, 0.5051], ["C", 0.8333, 0.0, 0.5051], ["C", 0.6667, 0.1667, 0.5051], ["C", 0.8333, 0.5, 0.5051], ["C", 0.0, 0.8333, 0.5051], ["C", 0.0, 0.3333, 0.5051], ["Si", 0.1667, 0.6667, 0.4613], ["Si", 0.3333, 0.0, 0.4613], ["Si", 0.1667, 0.1667, 0.4613], ["Si", 0.3333, 0.5, 0.4613], ["Si", 0.5, 0.8333, 0.4613], ["Si", 0.5, 0.3333, 0.4613], ["Si", 0.6667, 0.6667, 0.4613], ["Si", 0.8333, 0.0, 0.4613], ["Si", 0.6667, 0.1667, 0.4613], ["Si", 0.8333, 0.5, 0.4613], ["Si", 0.0, 0.8333, 0.4613], ["Si", 0.0, 0.3333, 0.4613], ["C", 1.0, 0.5, 0.4468], ["C", 0.1667, 0.8333, 0.4468], ["C", 0.0, 0.0, 0.4468], ["C", 0.1667, 0.3333, 0.4468], ["C", 0.3333, 0.6667, 0.4468], ["C", 0.3333, 0.1667, 0.4468], ["C", 0.5, 0.5, 0.4468], ["C", 0.6667, 0.8333, 0.4468], ["C", 0.5, 1.0, 0.4468], ["C", 0.6667, 0.3333, 0.4468], ["C", 0.8333, 0.6667, 0.4468], ["C", 0.8333, 0.1667, 0.4468], ["Si", 1.0, 0.5, 0.4028], ["Si", 0.1667, 0.8333, 0.4028], ["Si", 0.0, 0.0, 0.4028], ["Si", 0.1667, 0.3333, 0.4028], ["Si", 0.3333, 0.6667, 0.4028], ["Si", 0.3333, 0.1667, 0.4028], ["Si", 0.5, 0.5, 0.4028], ["Si", 0.6667, 0.8333, 0.4028], ["Si", 0.5, 1.0, 0.4028], ["Si", 0.6667, 0.3333, 0.4028], ["Si", 0.8333, 0.6667, 0.4028], ["Si", 0.8333, 0.1667, 0.4028], ["C", 0.1667, 0.6667, 0.3881], ["C", 0.3333, 0.0, 0.3881], ["C", 0.1667, 0.1667, 0.3881], ["C", 0.3333, 0.5, 0.3881], ["C", 0.5, 0.8333, 0.3881], ["C", 0.5, 0.3333, 0.3881], ["C", 0.6667, 0.6667, 0.3881], ["C", 0.8333, 0.0, 0.3881], ["C", 0.6667, 0.1667, 0.3881], ["C", 0.8333, 0.5, 0.3881], ["C", 0.0, 0.8333, 0.3881], ["C", 0.0, 0.3333, 0.3881], ["H", 0.1667, 0.6667, 0.3632], ["H", 0.3333, 0.0, 0.3632], ["H", 0.1667, 0.1667, 0.3632], ["H", 0.3333, 0.5, 0.3632], ["H", 0.5, 0.8333, 0.3632], ["H", 0.5, 0.3333, 0.3632], ["H", 0.6667, 0.6667, 0.3632], ["H", 0.8333, 0.0, 0.3632], ["H", 0.6667, 0.1667, 0.3632], ["H", 0.8333, 0.5, 0.3632], ["H", 0.0, 0.8333, 0.3632], ["H", 0.0, 0.3333, 0.3632], ["Si", 0.0034, 0.5001, 0.0004], ["Si", 0.1673, 0.8306, 0.9993], ["Si", 0.0, 0.999, 0.9996], ["Si", 0.1691, 0.3315, 0.9993], ["Si", 0.3318, 0.667, 0.9999], ["Si", 0.3385, 0.1619, 0.9964], ["Si", 0.5038, 0.5008, 0.0009], ["Si", 0.667, 0.8297, 0.9996], ["Si", 0.5026, 0.9998, 0.9993], ["Si", 0.6726, 0.3336, 0.0014], ["Si", 0.8329, 0.6652, 0.0004], ["Si", 0.8354, 0.1701, 0.0004], ["C", 0.1672, 0.6658, 0.0149], ["C", 0.3343, 0.9974, 0.0138], ["C", 0.1706, 0.1647, 0.0127], ["C", 0.3347, 0.5001, 0.0136], ["C", 0.5008, 0.832, 0.0136], ["C", 0.502, 0.3315, 0.0134], ["C", 0.668, 0.6658, 0.0157], ["C", 0.8337, 0.0007, 0.0137], ["C", 0.6684, 0.1658, 0.0149], ["C", 0.8375, 0.5012, 0.015], ["C", 0.0012, 0.8333, 0.0137], ["C", 0.0036, 0.3339, 0.0147], ["Si", 0.1667, 0.6665, 0.0586], ["Si", 0.3332, 0.9996, 0.0578], ["Si", 0.1677, 0.1659, 0.0576], ["Si", 0.3333, 0.5001, 0.0582], ["Si", 0.4999, 0.833, 0.058], ["Si", 0.4999, 0.3324, 0.058], ["Si", 0.6668, 0.6665, 0.0588], ["Si", 0.8332, 0.0002, 0.0581], ["Si", 0.6668, 0.1662, 0.0586], ["Si", 0.8342, 0.5005, 0.0587], ["Si", 0.0003, 0.8336, 0.0581], ["Si", 0.0007, 0.3335, 0.0585], ["C", 0.1667, 0.5, 0.073], ["C", 0.3333, 0.8333, 0.073], ["C", 0.1667, 1.0, 0.073], ["C", 0.3333, 0.3333, 0.073], ["C", 0.5, 0.6667, 0.073], ["C", 0.5, 0.1667, 0.073], ["C", 0.6667, 0.5, 0.073], ["C", 0.8333, 0.8333, 0.073], ["C", 0.6667, 1.0, 0.073], ["C", 0.8333, 0.3333, 0.073], ["C", 0.0, 0.6667, 0.073], ["C", 0.0, 0.1667, 0.073], ["Si", 0.1667, 0.5, 0.117], ["Si", 0.3333, 0.8333, 0.117], ["Si", 0.1667, 1.0, 0.117], ["Si", 0.3333, 0.3333, 0.117], ["Si", 0.5, 0.6667, 0.117], ["Si", 0.5, 0.1667, 0.117], ["Si", 0.6667, 0.5, 0.117], ["Si", 0.8333, 0.8333, 0.117], ["Si", 0.6667, 1.0, 0.117], ["Si", 0.8333, 0.3333, 0.117], ["Si", 0.0, 0.6667, 0.117], ["Si", 0.0, 0.1667, 0.117], ["C", 0.1667, 0.6667, 0.1317], ["C", 0.3333, 0.0, 0.1317], ["C", 0.1667, 0.1667, 0.1317], ["C", 0.3333, 0.5, 0.1317], ["C", 0.5, 0.8333, 0.1317], ["C", 0.5, 0.3333, 0.1317], ["C", 0.6667, 0.6667, 0.1317], ["C", 0.8333, 0.0, 0.1317], ["C", 0.6667, 0.1667, 0.1317], ["C", 0.8333, 0.5, 0.1317], ["C", 0.0, 0.8333, 0.1317], ["C", 0.0, 0.3333, 0.1317], ["Si", 0.1667, 0.6667, 0.1755], ["Si", 0.3333, 0.0, 0.1755], ["Si", 0.1667, 0.1667, 0.1755], ["Si", 0.3333, 0.5, 0.1755], ["Si", 0.5, 0.8333, 0.1755], ["Si", 0.5, 0.3333, 0.1755], ["Si", 0.6667, 0.6667, 0.1755], ["Si", 0.8333, 0.0, 0.1755], ["Si", 0.6667, 0.1667, 0.1755], ["Si", 0.8333, 0.5, 0.1755], ["Si", 0.0, 0.8333, 0.1755], ["Si", 0.0, 0.3333, 0.1755], ["C", 1.0, 0.5, 0.19], ["C", 0.1667, 0.8333, 0.19], ["C", 0.0, 0.0, 0.19], ["C", 0.1667, 0.3333, 0.19], ["C", 0.3333, 0.6667, 0.19], ["C", 0.3333, 0.1667, 0.19], ["C", 0.5, 0.5, 0.19], ["C", 0.6667, 0.8333, 0.19], ["C", 0.5, 1.0, 0.19], ["C", 0.6667, 0.3333, 0.19], ["C", 0.8333, 0.6667, 0.19], ["C", 0.8333, 0.1667, 0.19], ["Si", 1.0, 0.5, 0.234], ["Si", 0.1667, 0.8333, 0.234], ["Si", 0.0, 0.0, 0.234], ["Si", 0.1667, 0.3333, 0.234], ["Si", 0.3333, 0.6667, 0.234], ["Si", 0.3333, 0.1667, 0.234], ["Si", 0.5, 0.5, 0.234], ["Si", 0.6667, 0.8333, 0.234], ["Si", 0.5, 1.0, 0.234], ["Si", 0.6667, 0.3333, 0.234], ["Si", 0.8333, 0.6667, 0.234], ["Si", 0.8333, 0.1667, 0.234], ["C", 0.1667, 0.6667, 0.2487], ["C", 0.3333, 0.0, 0.2487], ["C", 0.1667, 0.1667, 0.2487], ["C", 0.3333, 0.5, 0.2487], ["C", 0.5, 0.8333, 0.2487], ["C", 0.5, 0.3333, 0.2487], ["C", 0.6667, 0.6667, 0.2487], ["C", 0.8333, 0.0, 0.2487], ["C", 0.6667, 0.1667, 0.2487], ["C", 0.8333, 0.5, 0.2487], ["C", 0.0, 0.8333, 0.2487], ["C", 0.0, 0.3333, 0.2487], ["H", 0.1667, 0.6667, 0.2735], ["H", 0.3333, 0.0, 0.2735], ["H", 0.1667, 0.1667, 0.2735], ["H", 0.3333, 0.5, 0.2735], ["H", 0.5, 0.8333, 0.2735], ["H", 0.5, 0.3333, 0.2735], ["H", 0.6667, 0.6667, 0.2735], ["H", 0.8333, 0.0, 0.2735], ["H", 0.6667, 0.1667, 0.2735], ["H", 0.8333, 0.5, 0.2735], ["H", 0.0, 0.8333, 0.2735], ["H", 0.0, 0.3333, 0.2735], ["O", 0.7462, 0.6308, 0.7938], ["Hf", 0.0816, 0.9672, 0.8655], ["O", 0.8167, 0.1807, 0.6748], ["Hf", 0.8417, 0.593, 0.7559], ["O", 0.8517, 0.7816, 0.7344], ["Hf", 0.4739, 0.8373, 0.7095], ["O", 0.0568, 0.6011, 0.8761], ["O", 0.5758, 0.6565, 0.8355], ["O", 0.8495, 0.1969, 0.9618], ["O", 0.9259, 0.2276, 0.8462], ["O", 0.5193, 0.0086, 0.6763], ["O", 0.1099, 0.464, 0.7426], ["Hf", 0.4696, 0.7667, 0.8141], ["O", 0.9269, 0.2873, 0.9064], ["O", 0.3214, 0.1942, 0.676], ["O", 0.3131, 0.8468, 0.9067], ["Hf", 0.0865, 0.4186, 0.8696], ["Hf", 0.2983, 0.4605, 0.7543], ["O", 0.8343, 0.481, 0.9159], ["O", 0.4906, 0.5245, 0.733], ["O", 0.3153, 0.6609, 0.9611], ["O", 0.025, 0.6526, 0.7862], ["O", 0.9846, 0.9972, 0.9606], ["O", 0.8757, 0.9481, 0.8545], ["O", 0.2313, 0.9137, 0.8413], ["O", 0.7319, 0.3965, 0.7819], ["O", 0.3217, 0.1324, 0.8745], ["O", 0.2741, 0.3992, 0.8576], ["Al", 0.1153, 0.1087, 0.7905], ["O", 0.9361, 0.966, 0.7854], ["O", 0.5245, 0.5048, 0.6742], ["O", 0.2046, 0.5184, 0.9101], ["O", 0.0197, 0.6695, 0.727], ["O", 0.0741, 0.4726, 0.8239], ["Al", 0.6655, 0.1718, 0.6969], ["O", 0.8351, 0.6975, 0.6742], ["O", 0.7078, 0.6312, 0.9051], ["O", 0.5091, 0.5053, 0.9625], ["O", 0.6707, 0.8153, 0.962], ["O", 0.4887, 0.191, 0.7354], ["Al", 0.9867, 0.2919, 0.8063], ["Hf", 0.7833, 0.8102, 0.8182], ["O", 0.0163, 0.0011, 0.6747], ["O", 0.3296, 0.7177, 0.8514], ["O", 0.5989, 0.9123, 0.8487], ["O", 0.0069, 0.485, 0.6752], ["Hf", 0.6595, 0.1958, 0.7663], ["O", 0.1282, 0.2793, 0.7859], ["Hf", 0.3619, 0.1168, 0.8249], ["Hf", 0.1857, 0.6886, 0.7535], ["Hf", 0.8667, 0.6153, 0.8796], ["O", 0.5107, 0.0074, 0.9617], ["O", 0.696, 0.3412, 0.9634], ["Hf", 0.7723, 0.059, 0.8737], ["O", 0.7967, 0.3064, 0.7251], ["O", 0.4239, 0.4098, 0.9088], ["O", 0.3546, 0.1522, 0.9586], ["Al", 0.4183, 0.4817, 0.8301], ["O", 0.2964, 0.7699, 0.7947], ["O", 0.5822, 0.0275, 0.8961], ["O", 0.3603, 0.6713, 0.7409], ["O", 0.005, 0.4976, 0.9614], ["Al", 0.2974, 0.2793, 0.8843], ["O", 0.9908, 0.8275, 0.9032], ["O", 0.1622, 0.8112, 0.9614], ["O", 0.1644, 0.3234, 0.961], ["O", 0.5033, 0.7303, 0.9039], ["Hf", 0.4809, 0.3483, 0.7082], ["O", 0.1294, 0.3005, 0.6764], ["Hf", 0.0209, 0.8283, 0.7008], ["O", 0.3481, 0.6948, 0.6764], ["O", 0.6957, 0.4992, 0.7223], ["Hf", 0.4398, 0.062, 0.9251], ["Al", 0.1356, 0.1551, 0.7013], ["O", 0.5647, 0.2585, 0.9099], ["Hf", 0.1589, 0.6754, 0.9294], ["O", 0.8224, 0.6639, 0.9624], ["Al", 0.3107, 0.045, 0.7434], ["Hf", 0.9822, 0.3379, 0.7066], ["Hf", 0.0047, 0.1719, 0.9338], ["Al", 0.671, 0.4583, 0.8136], ["O", 0.2628, 0.0802, 0.7807], ["O", 0.3707, 0.5477, 0.7973], ["O", 0.6376, 0.82, 0.7308], ["Hf", 0.6209, 0.4386, 0.9304], ["O", 0.1531, 0.0132, 0.7235], ["O", 0.4776, 0.3563, 0.8208], ["O", 0.2744, 0.288, 0.7277], ["O", 0.3211, 0.8879, 0.734], ["O", 0.6645, 0.8709, 0.7912], ["Al", 0.4569, 0.8406, 0.8815], ["Hf", 0.8047, 0.9904, 0.7525], ["O", 0.8325, 0.1781, 0.7815], ["O", 0.6257, 0.2974, 0.6757], ["Hf", 0.134, 0.701, 0.8284], ["O", 0.6418, 0.8127, 0.6747], ["O", 0.1156, 0.17, 0.8963], ["Hf", 0.8163, 0.8118, 0.9325], ["O", 0.1638, 0.8284, 0.673], ["O", 0.5207, 0.1087, 0.8018], ["O", 0.75, 0.4726, 0.8488], ["O", 0.9688, 0.1377, 0.7243], ["Al", 0.852, 0.3518, 0.9395], ["O", 0.1584, 0.1133, 0.8297], ["Hf", 0.6661, 0.6745, 0.7066], ["O", 0.959, 0.7646, 0.8416], ["O", 0.8317, 0.9943, 0.9121], ["O", 0.6348, 0.0448, 0.7315], ["Hf", 0.3977, 0.5682, 0.9294]]}, "definitions": "The barrier for holes is the channel's valence edge less the insulator's, and that for electrons is the insulator's conduction edge less the channel's. By our own rule, the glass's valence edge passes over one filled level for every 20 anions, which in oxides usually puts it 0.2 to 0.7 eV under the highest, and with nitrogen can put it further. Its conduction edge passes over up to as many empty levels that are spread over fewer than ten atoms.", "run_times": ["r²SCAN and HSE06 on the channel's crystal (8 atoms): 8 s on 16 vCPUs (Intel Xeon).", "melt, quench and vibrations of the glass with PET-MAD, 6 runs (114 atoms): 2,317 to 2,909 s each on 4 vCPUs (AMD EPYC).", "r²SCAN relaxation of the glass in the DFT code, 6 runs (114 atoms): 196 to 564 s each on 16 vCPUs (AMD EPYC, Intel Xeon).", "levels of the glass in the DFT code, once with HSE06 and twice with dielectric-dependent PBE0, 6 runs (114 atoms): 466 to 752 s each on 16 vCPUs (AMD EPYC).", "melt and quench of the insulator on the channel with PET-MAD, 10 runs (277 atoms): 1,115 to 5,587 s each on 16 vCPUs (AMD EPYC, Intel Xeon).", "r²SCAN relaxation of the stack in the DFT code, 10 runs (373 atoms): 176 to 544 s each on 16 vCPUs (AMD EPYC, Intel Xeon)."]}